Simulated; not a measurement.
{"material": "Nb₂AlC on diamond(110)", "family": "contacts to diamond", "design": {"semiconductor": "diamond", "face": "(110)", "contact": "Nb2AlC", "termination": null}, "name": "Nb₂AlC on diamond(110)", "semiconductor": "diamond", "semiconductor_face": "(110)", "contact": "Nb2AlC", "contact_structure": "MAX phase", "contact_space_group": "P6_3/mmc", "spin": "none, so any magnetic order is left out", "terminating_element": null, "segregated_element": null, "method": "Periodic cells of alternating semiconductor and contact, each with two interfaces and its own orientation of the contact, which takes the strain. The learned potential PET-MAD chose each cell's endings and arrangement. Our DFT code then relaxed all but the semiconductor's middle in r²SCAN (PAW, 480 eV). A barrier joins r²SCAN's Fermi level to the bulk's HSE06 band edges through the electrostatic potential in that middle, with spin–orbit coupling in the valence edge. It and the interface energy are means of the cell's two interfaces. The interface energy is against the bulk semiconductor and the strained contact, whose strain energy is the learned potential's, at the chemical potentials given, which are in the middle of any range that is left free, and against the pure element for any added atoms. That with no reservoir has each cell at the potentials that favour it least, of those that the two crystals allow. A relaxation has settled once its forces are under 0.12 eV/Å and the next step promises under 0.03 eV, or once they are under 0.35 eV/Å and two steps have gained under 0.03 eV.", "check_against_measurements": {"summary": "This method failed its comparison with measurements on such contacts. Against published hole barriers of 38 contacts on bare or terminated diamond, it was 0.62 eV off (root mean square), and 0.31 eV too high on average. The difference between two contacts or terminations was 0.66 eV off, which ties with the 0.67 eV of predicting none. Compounds and interface energies are unchecked. That comparison came before terminated faces were made to keep their order, and a rerun of most of those cases was no better. The calculated gap is 5.30 eV, against a measured 5.47 (as quoted by Baumann and Nemanich, Journal of Applied Physics 83, 2072, 1998). So these values are this method's, and aren't known to be a real contact's.", "properties": {}}, "notes": ["with one cell, the barrier is that of the arrangement found, and another search could give a different one", "every interface is clean and at 0 K; the search lets the outer 3 to 4 Å of each crystal mix, which for a reactive metal can take up most or all of the contact, as that may be only 11 Å thick", "the search is short and can miss the lowest arrangement, and the barriers have no image lowering or band bending", "the k-mesh is shifted to leave out the zone's centre, so states at a band's very edge aren't sampled; a negative barrier means that the Fermi level lies in the band, and its size is rough", "VASP supplied the band edges' small steps from the k-mesh to the true extrema, and the spin–orbit shift"], "electron_barrier_eV": 4.41, "hole_barrier_eV": 0.89, "hse06_band_gap_eV": 5.3, "interface_energy_J_per_m2": 2.38, "interface_energy_with_no_reservoir_J_per_m2": 3.68, "values_are": "means over the cells", "cells_without_a_result": 0, "barrier_standard_error_eV": 0.14, "barrier_standard_error_is": "from the 0.14 eV by which such a contact's cells usually scatter", "chemical_potentials_against_the_elements_eV": {"C": 0.0, "Nb": -0.63, "Al": -1.25}, "cells": [{"contact_face": "(0001)", "contact_strains_percent": [-1.7, -6.4], "area_angstrom2": 53.8, "formula": "C165Al14Nb42", "electron_barrier_eV": 4.41, "hole_barrier_eV": 0.89, "interface_energy_J_per_m2": 2.38, "k_mesh": [6, 4, 1], "largest_force_eV_per_angstrom": 0.174, "relaxation_settled": true, "thickest_mixed_layer_angstrom": 0.0, "contact_atoms": 77, "contact_atoms_over_3.6_angstrom_from_the_semiconductors": 49, "structure_from_the_learned_potential": {"lattice_angstrom": [[-5.035, 0.0, 0.0], [-2.518, -10.682, 0.0], [2.131, 4.327, 34.716]], "species": ["Nb", "Nb", "Nb", "Nb", "Nb", "Nb", "Nb", "C", "C", "C", "C", "C", "C", "C", "Nb", "Nb", "Nb", "Nb", "Nb", "Nb", "Nb", "C", "C", "C", "C", "C", "C", "C", "C", "C", "C", "C", "C", "C", "C", "C", "C", "C", "C", "C", "C", "C", "C", "C", "C", "C", "C", "C", "C", "C", "C", "C", "C", "C", "C", "C", "C", "C", "C", "C", "C", "C", "C", "C", "C", "C", "C", "C", "C", "C", "C", "C", "C", "C", "C", "C", "C", "C", "C", "C", "C", "C", "C", "C", "C", "C", "C", "C", "C", "C", "C", "C", "C", "C", "C", "C", "C", "C", "C", "C", "C", "C", "C", "C", "C", "C", "C", "C", "C", "C", "C", "C", "C", "C", "C", "C", "C", "C", "C", "C", "C", "C", "C", "C", "C", "C", "C", "C", "C", "C", "C", "C", "C", "C", "C", "C", "C", "C", "C", "C", "C", "C", "C", "C", "C", "C", "C", "C", "C", "C", "C", "C", "C", "C", "C", "C", "C", "C", "C", "C", "C", "C", "C", "C", "C", "Nb", "Nb", "Nb", "Nb", "Nb", "Nb", "Nb", "C", "C", "C", "C", "C", "C", "C", "Nb", "Nb", "Nb", "Nb", "Nb", "Nb", "Nb", "Al", "Al", "Al", "Al", "Al", "Al", "Al", "Nb", "Nb", "Nb", "Nb", "Nb", "Nb", "Nb", "C", "C", "C", "C", "C", "C", "C", "Nb", "Nb", "Nb", "Nb", "Nb", "Nb", "Nb", "Al", "Al", "Al", "Al", "Al", "Al", "Al"], "cartesian_positions_angstrom": [[-4.657, -4.301, -11.511], [-2.112, -5.829, -11.498], [-4.661, -7.361, -11.478], [-2.129, -2.766, -11.462], [-4.639, -1.238, -11.454], [-2.109, -8.874, -11.446], [-4.656, -10.402, -11.43], [-2.956, -4.314, -10.232], [-2.932, -7.327, -10.208], [-5.469, -2.774, -10.164], [-5.467, -5.839, -10.16], [-2.936, -10.378, -10.146], [-2.965, -1.275, -10.125], [-5.478, -8.891, -10.097], [-3.751, -5.824, -8.956], [-3.751, -8.814, -8.91], [-1.246, -1.216, -8.882], [-1.246, -4.319, -8.885], [-3.788, -2.85, -8.858], [-6.28, -7.366, -8.754], [-6.297, -10.461, -8.737], [-2.53, -4.501, -6.932], [-6.297, -8.916, -6.929], [-5.024, -4.489, -6.92], [-1.255, -5.352, -6.914], [-2.533, -8.056, -6.911], [-3.776, -1.756, -6.911], [-5.035, -8.062, -6.903], [-5.028, -0.893, -6.902], [-2.522, -0.904, -6.91], [-3.782, -5.34, -6.862], [-1.253, -1.73, -6.839], [-3.784, -8.891, -6.822], [-2.513, -3.554, -5.694], [-5.034, -3.559, -5.683], [-1.253, -2.688, -5.682], [-6.297, -6.262, -5.686], [-2.522, -7.123, -5.684], [-3.775, -2.687, -5.678], [-5.034, -7.124, -5.676], [-5.032, -10.674, -5.666], [-3.779, -6.25, -5.663], [-6.293, -9.815, -5.672], [-2.52, -10.671, -5.66], [-3.776, -9.81, -5.653], [-2.512, -4.458, -4.416], [-1.256, -5.348, -4.422], [-5.038, -4.46, -4.408], [-2.516, -8.012, -4.408], [-3.775, -1.792, -4.412], [-2.52, -0.899, -4.406], [-5.036, -8.022, -4.403], [-5.027, -0.898, -4.405], [-6.297, -8.904, -4.416], [-1.256, -1.783, -4.406], [-3.774, -5.345, -4.407], [-3.771, -8.906, -4.4], [0.0, 0.0, -3.147], [-1.259, -2.67, -3.147], [-2.518, -7.121, -3.147], [-3.777, -9.792, -3.147], [-2.518, 0.0, -3.147], [-3.777, -2.67, -3.147], [-5.036, -7.121, -3.147], [-6.294, -9.792, -3.147], [-5.036, -3.561, -3.147], [-6.294, -6.231, -3.147], [-2.518, -3.561, -3.147], [-3.777, -6.231, -3.147], [-6.294, -8.902, -1.888], [-5.036, -0.89, -1.888], [-1.259, -5.341, -1.888], [-2.518, -8.011, -1.888], [-3.777, -8.902, -1.888], [-2.518, -0.89, -1.888], [-3.777, -5.341, -1.888], [-5.036, -8.011, -1.888], [-3.777, -1.78, -1.888], [-5.036, -4.451, -1.888], [-1.259, -1.78, -1.888], [-2.518, -4.451, -1.888], [-5.036, -7.121, -0.629], [-6.294, -9.792, -0.629], [-5.036, -3.561, -0.629], [-6.294, -6.231, -0.629], [-2.518, -7.121, -0.629], [-3.777, -9.792, -0.629], [-2.518, -3.561, -0.629], [-3.777, -6.231, -0.629], [-2.518, 0.0, -0.629], [-3.777, -2.67, -0.629], [0.0, 0.0, -0.629], [-1.259, -2.67, -0.629], [-3.777, -5.341, 0.629], [-5.036, -8.011, 0.629], [-3.777, -1.78, 0.629], [-5.036, -4.451, 0.629], [-6.294, -5.341, 0.629], [-2.518, -8.011, 0.629], [-1.259, -1.78, 0.629], [-2.518, -4.451, 0.629], [-3.777, -8.902, 0.629], [-2.518, -0.89, 0.629], [-6.294, -8.902, 0.629], [-5.036, -0.89, 0.629], [-2.518, -3.561, 1.888], [-3.777, -6.231, 1.888], [-2.518, 0.0, 1.888], [-3.777, -2.67, 1.888], [-5.036, -3.561, 1.888], [-6.294, -6.231, 1.888], [0.0, 0.0, 1.888], [-1.259, -2.67, 1.888], [-2.518, -7.121, 1.888], [-3.777, -9.792, 1.888], [-5.036, -7.121, 1.888], [-6.294, -9.792, 1.888], [-1.259, -1.78, 3.147], [-2.518, -4.451, 3.147], [-3.777, -8.902, 3.147], [-2.518, -0.89, 3.147], [-3.777, -1.78, 3.147], [-5.036, -4.451, 3.147], [-6.294, -8.902, 3.147], [-5.036, -0.89, 3.147], [-1.259, -5.341, 3.147], [-2.518, -8.011, 3.147], [-3.777, -5.341, 3.147], [-5.036, -8.011, 3.147], [-2.515, -0.002, 4.401], [-2.518, -3.558, 4.406], [-5.03, -7.122, 4.402], [-6.296, -9.8, 4.404], [-7.558, -10.675, 4.409], [-3.777, -9.791, 4.405], [-1.255, -2.675, 4.411], [-5.039, -3.569, 4.414], [-3.785, -2.68, 4.4], [-2.513, -7.125, 4.421], [-3.769, -6.236, 4.417], [-6.292, -6.238, 4.417], [-2.517, -0.908, 5.652], [-1.255, -1.763, 5.666], [-5.032, -8.025, 5.658], [-5.029, -0.903, 5.663], [-3.774, -1.769, 5.654], [-6.283, -8.907, 5.679], [-5.03, -4.463, 5.678], [-3.775, -8.895, 5.677], [-2.516, -4.46, 5.682], [-2.506, -8.042, 5.684], [-3.77, -5.33, 5.689], [-6.293, -5.327, 5.688], [-5.028, -10.664, 6.816], [-2.516, -3.505, 6.836], [-5.021, -7.113, 6.855], [-6.282, -9.836, 6.908], [-3.777, -2.672, 6.896], [-1.248, -2.68, 6.904], [-5.029, -3.534, 6.907], [-3.775, -9.837, 6.901], [-3.778, -6.265, 6.92], [-2.515, -7.132, 6.912], [0.001, -0.013, 6.926], [-6.278, -6.278, 6.924], [-5.021, -1.56, 8.724], [-2.525, -9.148, 8.747], [-5.009, -4.629, 8.848], [-2.524, -2.998, 8.879], [-2.522, -6.101, 8.88], [-5.056, -10.595, 8.906], [-5.056, -7.606, 8.947], [-3.333, -10.674, 10.096], [-0.807, -3.057, 10.123], [-3.354, -1.481, 10.145], [-3.342, -7.62, 10.156], [-3.336, -4.557, 10.162], [-5.876, -9.111, 10.205], [-5.85, -6.095, 10.227], [-1.632, -1.504, 11.422], [-6.696, -10.656, 11.438], [-4.165, -3.023, 11.448], [-1.638, -4.55, 11.458], [-4.146, -9.141, 11.47], [-6.693, -7.61, 11.492], [-4.148, -6.083, 11.506], [-4.978, -10.67, 13.75], [-2.458, -9.145, 13.774], [-4.973, -7.618, 13.77], [-2.456, -3.022, 13.756], [-4.979, -1.502, 13.756], [-2.449, -6.076, 13.78], [-4.974, -4.544, 13.767], [-6.68, -10.655, 16.066], [-4.165, -9.129, 16.067], [-6.681, -7.602, 16.07], [-4.163, -3.023, 16.064], [-1.646, -1.497, 16.063], [-4.164, -6.076, 16.068], [-1.646, -4.548, 16.067], [-3.338, -1.497, 17.357], [-3.339, -10.652, 17.356], [-5.857, -9.127, 17.358], [-3.34, -4.549, 17.356], [-0.821, -3.022, 17.355], [-3.341, -7.6, 17.357], [-5.858, -6.074, 17.357], [-5.03, -10.651, 18.645], [-2.514, -9.123, 18.644], [-5.032, -7.597, 18.648], [-2.512, -3.023, 18.644], [-5.031, -1.496, 18.642], [-2.514, -6.072, 18.648], [-5.032, -4.548, 18.646], [-6.738, -10.646, 20.931], [-4.212, -9.113, 20.945], [-6.732, -7.591, 20.954], [-4.212, -3.033, 20.936], [-1.698, -1.506, 20.941], [-4.208, -6.071, 20.954], [-1.693, -4.558, 20.958]]}, "structure_relaxed_in_r2scan": {"lattice_angstrom": [[-5.035, 0.0, 0.0], [-2.518, -10.682, 0.0], [2.216, 4.322, 34.676]], "species": ["Nb", "Nb", "Nb", "Nb", "Nb", "Nb", "Nb", "C", "C", "C", "C", "C", "C", "C", "Nb", "Nb", "Nb", "Nb", "Nb", "Nb", "Nb", "C", "C", "C", "C", "C", "C", "C", "C", "C", "C", "C", "C", "C", "C", "C", "C", "C", "C", "C", "C", "C", "C", "C", "C", "C", "C", "C", "C", "C", "C", "C", "C", "C", "C", "C", "C", "C", "C", "C", "C", "C", "C", "C", "C", "C", "C", "C", "C", "C", "C", "C", "C", "C", "C", "C", "C", "C", "C", "C", "C", "C", "C", "C", "C", "C", "C", "C", "C", "C", "C", "C", "C", "C", "C", "C", "C", "C", "C", "C", "C", "C", "C", "C", "C", "C", "C", "C", "C", "C", "C", "C", "C", "C", "C", "C", "C", "C", "C", "C", "C", "C", "C", "C", "C", "C", "C", "C", "C", "C", "C", "C", "C", "C", "C", "C", "C", "C", "C", "C", "C", "C", "C", "C", "C", "C", "C", "C", "C", "C", "C", "C", "C", "C", "C", "C", "C", "C", "C", "C", "C", "C", "C", "C", "C", "Nb", "Nb", "Nb", "Nb", "Nb", "Nb", "Nb", "C", "C", "C", "C", "C", "C", "C", "Nb", "Nb", "Nb", "Nb", "Nb", "Nb", "Nb", "Al", "Al", "Al", "Al", "Al", "Al", "Al", "Nb", "Nb", "Nb", "Nb", "Nb", "Nb", "Nb", "C", "C", "C", "C", "C", "C", "C", "Nb", "Nb", "Nb", "Nb", "Nb", "Nb", "Nb", "Al", "Al", "Al", "Al", "Al", "Al", "Al"], "cartesian_positions_angstrom": [[-4.711, -4.292, -11.484], [-2.157, -5.824, -11.473], [-4.712, -7.347, -11.468], [-2.178, -2.767, -11.439], [-4.695, -1.238, -11.442], [-2.16, -8.866, -11.437], [-4.703, -10.398, -11.426], [-3.022, -4.326, -10.207], [-3.009, -7.322, -10.188], [-5.504, -2.764, -10.128], [-5.512, -5.825, -10.139], [-2.985, -10.365, -10.152], [-3.018, -1.27, -10.131], [-5.518, -8.878, -10.101], [-3.829, -5.821, -8.931], [-3.803, -8.815, -8.916], [-1.289, -1.188, -8.887], [-1.328, -4.287, -8.839], [-3.822, -2.849, -8.864], [-6.362, -7.381, -8.74], [-6.353, -10.478, -8.756], [-2.546, -4.481, -6.897], [-6.288, -8.883, -6.926], [-5.014, -4.488, -6.905], [-1.26, -5.33, -6.905], [-2.528, -8.037, -6.88], [-3.775, -1.765, -6.886], [-5.02, -8.049, -6.875], [-5.023, -0.907, -6.903], [-2.533, -0.916, -6.897], [-3.779, -5.335, -6.842], [-1.258, -1.747, -6.843], [-3.773, -8.873, -6.824], [-2.52, -3.544, -5.679], [-5.03, -3.547, -5.685], [-1.255, -2.685, -5.675], [-6.293, -6.239, -5.676], [-2.518, -7.105, -5.676], [-3.777, -2.676, -5.66], [-5.032, -7.104, -5.678], [-5.032, -10.666, -5.677], [-3.777, -6.241, -5.649], [-6.294, -9.8, -5.666], [-2.519, -10.666, -5.675], [-3.776, -9.805, -5.659], [-2.519, -4.45, -4.411], [-1.259, -5.335, -4.411], [-5.037, -4.449, -4.412], [-2.518, -8.008, -4.407], [-3.777, -1.777, -4.402], [-2.52, -0.89, -4.41], [-5.035, -8.01, -4.407], [-5.035, -0.89, -4.41], [-6.294, -8.894, -4.408], [-1.259, -1.775, -4.403], [-3.779, -5.338, -4.399], [-3.776, -8.9, -4.398], [0.0, 0.0, -3.147], [-1.259, -2.67, -3.147], [-2.518, -7.121, -3.147], [-3.777, -9.792, -3.147], [-2.518, 0.0, -3.147], [-3.777, -2.67, -3.147], [-5.036, -7.121, -3.147], [-6.294, -9.792, -3.147], [-5.036, -3.561, -3.147], [-6.294, -6.231, -3.147], [-2.518, -3.561, -3.147], [-3.777, -6.231, -3.147], [-6.294, -8.902, -1.888], [-5.036, -0.89, -1.888], [-1.259, -5.341, -1.888], [-2.518, -8.011, -1.888], [-3.777, -8.902, -1.888], [-2.518, -0.89, -1.888], [-3.777, -5.341, -1.888], [-5.036, -8.011, -1.888], [-3.777, -1.78, -1.888], [-5.036, -4.451, -1.888], [-1.259, -1.78, -1.888], [-2.518, -4.451, -1.888], [-5.036, -7.121, -0.629], [-6.294, -9.792, -0.629], [-5.036, -3.561, -0.629], [-6.294, -6.231, -0.629], [-2.518, -7.121, -0.629], [-3.777, -9.792, -0.629], [-2.518, -3.561, -0.629], [-3.777, -6.231, -0.629], [-2.518, 0.0, -0.629], [-3.777, -2.67, -0.629], [0.0, 0.0, -0.629], [-1.259, -2.67, -0.629], [-3.777, -5.341, 0.629], [-5.036, -8.011, 0.629], [-3.777, -1.78, 0.629], [-5.036, -4.451, 0.629], [-6.294, -5.341, 0.629], [-2.518, -8.011, 0.629], [-1.259, -1.78, 0.629], [-2.518, -4.451, 0.629], [-3.777, -8.902, 0.629], [-2.518, -0.89, 0.629], [-6.294, -8.902, 0.629], [-5.036, -0.89, 0.629], [-2.518, -3.561, 1.888], [-3.777, -6.231, 1.888], [-2.518, 0.0, 1.888], [-3.777, -2.67, 1.888], [-5.036, -3.561, 1.888], [-6.294, -6.231, 1.888], [0.0, 0.0, 1.888], [-1.259, -2.67, 1.888], [-2.518, -7.121, 1.888], [-3.777, -9.792, 1.888], [-5.036, -7.121, 1.888], [-6.294, -9.792, 1.888], [-1.259, -1.78, 3.147], [-2.518, -4.451, 3.147], [-3.777, -8.902, 3.147], [-2.518, -0.89, 3.147], [-3.777, -1.78, 3.147], [-5.036, -4.451, 3.147], [-6.294, -8.902, 3.147], [-5.036, -0.89, 3.147], [-1.259, -5.341, 3.147], [-2.518, -8.011, 3.147], [-3.777, -5.341, 3.147], [-5.036, -8.011, 3.147], [-2.518, -0.0, 4.4], [-2.519, -3.559, 4.405], [-5.031, -7.122, 4.402], [-6.296, -9.793, 4.404], [-7.553, -10.681, 4.413], [-3.774, -9.794, 4.406], [-1.258, -2.674, 4.408], [-5.036, -3.56, 4.405], [-3.778, -2.672, 4.41], [-2.515, -7.118, 4.413], [-3.773, -6.234, 4.409], [-6.29, -6.234, 4.409], [-2.515, -0.907, 5.66], [-1.259, -1.77, 5.676], [-5.031, -8.024, 5.651], [-5.032, -0.905, 5.671], [-3.771, -1.768, 5.676], [-6.29, -8.888, 5.672], [-5.032, -4.464, 5.66], [-3.776, -8.888, 5.678], [-2.518, -4.466, 5.676], [-2.515, -8.023, 5.677], [-3.776, -5.331, 5.68], [-6.292, -5.331, 5.678], [-5.033, -10.654, 6.824], [-2.517, -3.529, 6.844], [-5.029, -7.117, 6.842], [-6.279, -9.817, 6.88], [-3.788, -2.689, 6.906], [-1.24, -2.7, 6.899], [-5.034, -3.55, 6.884], [-3.785, -9.831, 6.877], [-3.795, -6.268, 6.904], [-2.514, -7.111, 6.905], [-0.0, 0.017, 6.928], [-6.262, -6.263, 6.897], [-4.982, -1.57, 8.763], [-2.449, -9.149, 8.741], [-4.991, -4.628, 8.865], [-2.481, -2.967, 8.888], [-2.445, -6.06, 8.835], [-5.004, -10.598, 8.916], [-4.981, -7.604, 8.931], [-3.292, -10.658, 10.103], [-0.758, -3.05, 10.133], [-3.308, -1.464, 10.152], [-3.299, -7.604, 10.14], [-3.308, -4.544, 10.132], [-5.802, -9.104, 10.186], [-5.789, -6.105, 10.204], [-1.591, -1.495, 11.431], [-6.65, -10.647, 11.44], [-4.116, -3.018, 11.444], [-1.599, -4.548, 11.44], [-4.1, -9.128, 11.471], [-6.654, -7.605, 11.472], [-4.102, -6.074, 11.482], [-4.908, -10.66, 13.744], [-2.381, -9.131, 13.763], [-4.901, -7.606, 13.755], [-2.38, -3.022, 13.743], [-4.902, -1.49, 13.745], [-2.374, -6.072, 13.761], [-4.905, -4.542, 13.749], [-6.636, -10.654, 16.045], [-4.121, -9.129, 16.044], [-6.638, -7.602, 16.046], [-4.118, -3.022, 16.039], [-1.601, -1.497, 16.04], [-4.121, -6.075, 16.041], [-1.601, -4.548, 16.042], [-3.297, -1.498, 17.339], [-3.298, -10.653, 17.339], [-5.817, -9.127, 17.342], [-3.299, -4.549, 17.336], [-0.779, -3.024, 17.336], [-3.301, -7.6, 17.338], [-5.818, -6.075, 17.338], [-4.995, -10.652, 18.637], [-2.48, -9.125, 18.634], [-4.997, -7.6, 18.637], [-2.476, -3.025, 18.632], [-4.995, -1.498, 18.632], [-2.479, -6.075, 18.636], [-4.996, -4.55, 18.633], [-6.743, -10.648, 20.914], [-4.209, -9.12, 20.928], [-6.736, -7.6, 20.934], [-4.216, -3.028, 20.914], [-1.697, -1.505, 20.922], [-4.21, -6.068, 20.933], [-1.69, -4.558, 20.933]]}}], "notes_on_the_results": {"notes": ["the search could add or remove atoms at the chemical potentials given, as if from a reservoir, and the interface energy includes what that gained; had the two crystals been their only source, with pure elements left over, the same cells would give 3.68 J/m², or less if those elements reacted in turn"]}, "run_times": ["structure search with the learned potential PET-MAD (221 atoms): 2,910 s on 16 vCPUs (AMD EPYC).", "r²SCAN relaxation in our DFT code (221 atoms): 607 s on 16 vCPUs (AMD EPYC).", "r²SCAN single point in our DFT code (221 atoms): 608 s on 16 vCPUs (AMD EPYC)."]}